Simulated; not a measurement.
{"formula": "Cd4ZnO5", "space_group": "R3m", "property": "band gap under pressure", "method": {"name": "r²SCAN, from cells of slightly less and more volume with the shape and atoms relaxed, at 0 K", "program": "dft", "known_error": "In our tests of r²SCAN on nine mostly stiff crystals without moments, the gap's dE/d ln V was on average 1.0 eV from the measured one and its dE/dP 7 meV per GPa, though a soft crystal's error per GPa can be many times that."}, "notes": ["The remaining notes are on the crystal's structure and ground state.", "The gap of an oxide of Zn, Cd, In or tetravalent Sn in r²SCAN is often half the real one."], "caution": "Some of these results are doubtful; see the notes after them.", "structure": {"cell": {"a": 3.489, "c": 43.648}, "sites": [["Cd", "3a", 0, 0, 0], ["Cd", "3a", 0, 0, 0.1951], ["Cd", "3a", 0, 0, 0.4025], ["Cd", "3a", 0, 0, 0.5975], ["Zn", "3a", 0, 0, 0.7985], ["O", "3a", 0, 0, 0.0499], ["O", "3a", 0, 0, 0.245], ["O", "3a", 0, 0, 0.4529], ["O", "3a", 0, 0, 0.6475], ["O", "3a", 0, 0, 0.8428]], "relaxed_in": "r²SCAN", "starting_structure": "a calculated one from the Alexandria database"}, "values": {"gap_slope_with_pressure_meV_per_GPa": -6.5, "gap_slope_with_log_volume_eV": 0.71, "least_direct_gap_slope_with_log_volume_eV": 0.71, "hydrostatic_bulk_modulus_GPa": 109}, "ground_state": {"method": "r²SCAN", "program": "dft", "energy_above_hull_meV_per_atom": 110, "band_gap_eV": 0.13, "magnetic_order": "none"}, "notes_on_the_results": {"notes": ["With 1% less and more volume (steps of 0.01 in ln V), and the shape and atoms relaxed, the pressure changes by +1.12 and −1.07 GPa, which is a bulk modulus of 109 GPa. Each 1% of volume changes a by 0.41% and c by 0.18%.", "The r²SCAN gap changes by −7 meV when squeezed and by +7 meV when stretched, so dE/d ln V is 0.71 eV and dE/dP is −6.5 meV per GPa.", "The gap stays direct, so the least direct gap has nearly the same slope.", "A slope of under 1 eV in the volume is within the method's error, so even its sign is unsure."]}, "run_times": {"this_property": ["r²SCAN relaxation in a fixed cell, 5 runs (10 atoms, 242 k-points): from 6 s (1 step) to 12 s (5 steps) on 16 vCPUs (AMD EPYC), summing to 44 s.", "r²SCAN single point with band energies, 3 runs (10 atoms, bands at 88 k-points): from 13 s to 14 s (both of those: 196 k-points) on 4 vCPUs (AMD EPYC), summing to 40 s.", "Together these used 14 vCPU-minutes."]}}